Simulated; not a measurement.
{"formula": "Sr2Pd2Ge3", "space_group": "Cmcm", "property": "relaxed structure and formation energy", "method": {"name": "r²SCAN", "program": "dft", "known_error": "On alloys and other crystals with few anions or none in our tests, it missed measured formation enthalpies by 0.05 eV per atom and volumes by 1.5% on average. Its competing phases and elements may have used any of our builds. Put on one zero, their energies agreed within 0.13 meV per atom in nine of ten, but about one magnetic run in fifty ended in another state."}, "notes": ["A learned potential took the relaxation's first steps, and DFT finished it. No distortion of lower symmetry was looked for, except any that an order of spins or orbitals brings, so the crystal may be unstable against one.", "The hull is built from a list of measured and predicted phases of these elements, in the same method. Most of those were relaxed by a learned potential and then loosely by DFT, which in a few left the potential's cell as it was.", "In our tests the cohesive energies of 22 transition metals missed by 0.4 eV per atom on average, and a compound carries its elements' errors in proportion.", "The states at the Fermi level are averaged over about 0.1 eV.", "A label such as Sr1 counts that element's sites, in the structure's order.", "The formation energy is relative to fcc Sr (ferromagnetic in r²SCAN, unlike the real metal; the moments lower that metal by about 8 meV per Sr atom), fcc Pd (ferromagnetic in r²SCAN, unlike the real metal; the moments lower that metal by about 10 meV per Pd atom) and diamond Ge.", "Our list of phases has no other structure of this formula, so none was compared."], "structure": {"cell": {"a": 4.472, "b": 18.712, "c": 7.203}, "sites": [["Sr", "4c", 0, 0.061, 0.25], ["Sr", "4c", 0, 0.8429, 0.25], ["Pd", "8f", 0, 0.3051, 0.551], ["Ge", "4c", 0, 0.2276, 0.25], ["Ge", "8f", 0, 0.4403, 0.075]], "relaxed_in": "r²SCAN", "before_relaxation": {"source": "a calculated one from the Alexandria database", "space_group": "Cmcm", "cell": {"a": 4.474, "b": 18.832, "c": 7.289}, "sites": [["Sr", "4c", 0, 0.0608, 0.25], ["Sr", "4c", 0, 0.8431, 0.25], ["Pd", "8f", 0, 0.3057, 0.5519], ["Ge", "4c", 0, 0.2277, 0.25], ["Ge", "8f", 0, 0.4399, 0.0745]]}}, "values": {"formation_energy_eV_per_atom": -0.662, "energy_above_hull_meV_per_atom": 95, "cohesive_energy_eV_per_atom": 4.01, "band_gap_eV": 0.0, "states_at_fermi_level_per_eV_per_atom": 0.43, "unenhanced_sommerfeld_coefficient_mJ_per_K2_per_mol_of_atoms": 1.01, "density_g_per_cm3": 6.68, "volume_Å3_per_atom": 21.52, "magnetic_order": "none", "dimensions_of_bonding": 3, "is_polar": false, "nearest_neighbours_Å": {"Ge–Ge": 2.48, "Pd–Ge": 2.61, "Sr–Ge": 3.11}, "neighbours": {"Sr1": "9 Ge (1 at 3.12, 4 at 3.24 and 4 at 3.42 Å) and 4 Pd at 3.65 Å", "Sr2": "6 Ge (2 at 3.11 and 4 at 3.15 Å) and 6 Pd (2 at 3.12 and 4 at 3.19 Å)", "Pd": "4 Ge (1 at 2.61, 1 at 2.69 and 2 at 2.73 Å), 3 Pd (1 at 2.87 and 2 at 3.13 Å) and 5 Sr (1 at 3.12, 2 at 3.19 and 2 at 3.65 Å)", "Ge1": "6 Pd (2 at 2.61 and 4 at 2.73 Å) and 3 Sr (2 at 3.11 and 1 at 3.12 Å)", "Ge2": "2 Ge at 2.48 and 2.52 Å, 1 Pd at 2.69 Å and 6 Sr (2 at 3.15, 2 at 3.24 and 2 at 3.42 Å)"}, "lowest_mixture_of_other_formulas": [{"formula": "Sr2PdGe3", "space_group": "Fmmm", "share_of_atoms": 0.429, "formation_energy_eV_per_atom": -0.753, "structure_is_from": "Alexandria"}, {"formula": "Sr3Pd4Ge4", "space_group": "Immm", "share_of_atoms": 0.393, "formation_energy_eV_per_atom": -0.773, "structure_is_from": "OQMD"}, {"formula": "SrPd2Ge2", "space_group": "I4/mmm", "share_of_atoms": 0.179, "formation_energy_eV_per_atom": -0.731, "structure_is_from": "the Materials Project"}], "energy_above_that_mixture_meV_per_atom": 95}, "notes_on_the_results": {"notes": ["No lower state came from starting with parallel or opposed spins."]}, "run_times": {"relaxation_and_ground_state": ["The learned potential PET-MAD, first guess at the structure, which DFT may not use (14 atoms): 12 s on 4 vCPUs (AMD EPYC).", "r²SCAN single point, 3 runs (14 atoms): from 31 s (144 k-points, light settings) to 36 s (36 k-points, spin-polarised) on 4 vCPUs (Intel Xeon), summing to 99 s.", "r²SCAN single point, 8 runs: from 14 s (14 atoms, 135 k-points, spin-polarised, light settings) to 33 s (28 atoms, 72 k-points, spin-polarised, light settings) on 16 vCPUs, summing to 3.1 min.", "r²SCAN relaxation (14 atoms, 120 k-points, 6 steps): 10 s on 16 vCPUs (AMD EPYC).", "r²SCAN single point with band energies (14 atoms, 162 k-points, bands at 152 k-points): 23 s on 16 vCPUs (AMD EPYC).", "Together these used 65 vCPU-minutes."]}}